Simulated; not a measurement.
{"formula": "Sr3YCr2O8", "space_group": "P1", "property": "infrared spectrum", "method": {"name": "r²SCAN+U (U = 1 eV on Cr), from the harmonic vibrations at Γ and the Born charges, with those charges from Berry phases, and with the electronic permittivity in HSE06", "program": "dft", "known_error": "In our tests of r²SCAN on 200 measured infrared and Raman lines of 41 crystals, half of the frequencies were within 1.6% and nine in ten within 7%, soft ones worst, but no intensity was compared with a measurement; none of those tests was on a magnet."}, "notes": ["In our tests HSE06's electronic permittivity was 5% below the measured one in MnO, and 7 to 25% below PBEsol+U's in four oxides.", "By symmetry, the optical modes are 39A, seen in both Raman and infrared spectra.", "Only a few kinds of bond are examined in naming a mode's motion, so it may also stretch others.", "The lines are at their harmonic, transverse frequencies. Stability away from Γ wasn't calculated. Intensities are areas, averaged over directions and for a mole of the formula as it's written. A relative one has the largest as 100. Only the main shares of the kinetic energy are given.", "The remaining notes are on the crystal's structure and ground state.", "In our tests on oxides, the gap in r²SCAN with a U missed measured ones by 0.5 eV on average, and was about as often too wide as too narrow.", "r²SCAN+U can choose the wrong magnetic order, or give one to a crystal that really has none.", "With a U, an order of the d orbitals can distort a crystal far more than it really does."], "caution": "Some of these results are doubtful; see the notes after them.", "values": {"infrared_active_lines": 39, "strongest_line_cm-1": 606, "its_intensity_km_per_mol": 2130, "total_intensity_km_per_mol": 15259, "highest_polar_longitudinal_frequency_cm-1": 797, "lines": [{"frequency_cm-1": 110, "symmetry": "A", "relative_intensity": 1, "raman_active": true, "kinetic_energy": "O 60%, Sr 32%"}, {"frequency_cm-1": 126, "symmetry": "A", "relative_intensity": 0, "raman_active": true, "kinetic_energy": "Sr 85%"}, {"frequency_cm-1": 130, "symmetry": "A", "relative_intensity": 2, "raman_active": true, "kinetic_energy": "Sr 43%, Y 43%"}, {"frequency_cm-1": 133, "symmetry": "A", "relative_intensity": 0, "raman_active": true, "kinetic_energy": "Sr 66%, O 30%"}, {"frequency_cm-1": 141, "symmetry": "A", "relative_intensity": 1, "raman_active": true, "kinetic_energy": "Sr 70%, O 25%"}, {"frequency_cm-1": 143, "symmetry": "A", "relative_intensity": 0, "raman_active": true, "kinetic_energy": "Sr 61%, Y 32%"}, {"frequency_cm-1": 153, "symmetry": "A", "relative_intensity": 0, "raman_active": true, "kinetic_energy": "Sr 75%, Y 18%"}, {"frequency_cm-1": 158, "symmetry": "A", "relative_intensity": 1, "raman_active": true, "kinetic_energy": "Sr 66%, Y 27%"}, {"frequency_cm-1": 173, "symmetry": "A", "relative_intensity": 7, "raman_active": true, "kinetic_energy": "O 63%, Sr 27%"}, {"frequency_cm-1": 176, "symmetry": "A", "relative_intensity": 36, "raman_active": true, "kinetic_energy": "O 40%, Sr 24%, Cr 20%"}, {"frequency_cm-1": 181, "symmetry": "A", "relative_intensity": 13, "raman_active": true, "kinetic_energy": "Sr 48%, O 33%"}, {"frequency_cm-1": 195, "symmetry": "A", "relative_intensity": 28, "raman_active": true, "kinetic_energy": "Sr 42%, O 23%, Y 19%"}, {"frequency_cm-1": 212, "symmetry": "A", "relative_intensity": 2, "raman_active": true, "kinetic_energy": "O 66%, Sr 21%"}, {"frequency_cm-1": 231, "symmetry": "A", "relative_intensity": 18, "raman_active": true, "kinetic_energy": "Cr 33%, O 31%, Sr 25%"}, {"frequency_cm-1": 235, "symmetry": "A", "relative_intensity": 2, "raman_active": true, "kinetic_energy": "Sr 58%, Y 33%"}, {"frequency_cm-1": 255, "symmetry": "A", "relative_intensity": 2, "raman_active": true, "kinetic_energy": "O 85%"}, {"frequency_cm-1": 271, "symmetry": "A", "relative_intensity": 28, "raman_active": true, "kinetic_energy": "O 81%, Cr 17%"}, {"frequency_cm-1": 276, "symmetry": "A", "relative_intensity": 14, "raman_active": true, "kinetic_energy": "Cr 71%, O 23%"}, {"frequency_cm-1": 280, "symmetry": "A", "relative_intensity": 1, "raman_active": true, "kinetic_energy": "O 88%"}, {"frequency_cm-1": 288, "symmetry": "A", "relative_intensity": 2, "raman_active": true, "kinetic_energy": "O 90%"}, {"frequency_cm-1": 292, "symmetry": "A", "relative_intensity": 2, "raman_active": true, "kinetic_energy": "O 95%"}, {"frequency_cm-1": 317, "symmetry": "A", "relative_intensity": 4, "raman_active": true, "kinetic_energy": "O 80%, Cr 19%"}, {"frequency_cm-1": 339, "symmetry": "A", "relative_intensity": 83, "raman_active": true, "kinetic_energy": "O 77%, Cr 20%", "motion": "stretches Cr–O"}, {"frequency_cm-1": 347, "symmetry": "A", "relative_intensity": 24, "raman_active": true, "kinetic_energy": "O 94%"}, {"frequency_cm-1": 362, "symmetry": "A", "relative_intensity": 65, "raman_active": true, "kinetic_energy": "O 64%, Cr 35%"}, {"frequency_cm-1": 375, "symmetry": "A", "relative_intensity": 73, "raman_active": true, "kinetic_energy": "O 68%, Cr 32%"}, {"frequency_cm-1": 398, "symmetry": "A", "relative_intensity": 14, "raman_active": true, "kinetic_energy": "O 94%"}, {"frequency_cm-1": 423, "symmetry": "A", "relative_intensity": 6, "raman_active": true, "kinetic_energy": "O 89%"}, {"frequency_cm-1": 440, "symmetry": "A", "relative_intensity": 28, "raman_active": true, "kinetic_energy": "Cr 49%, O 48%"}, {"frequency_cm-1": 450, "symmetry": "A", "relative_intensity": 7, "raman_active": true, "kinetic_energy": "Cr 69%, O 28%"}, {"frequency_cm-1": 453, "symmetry": "A", "relative_intensity": 22, "raman_active": true, "kinetic_energy": "O 52%, Cr 45%", "motion": "stretches Cr–O"}, {"frequency_cm-1": 467, "symmetry": "A", "relative_intensity": 0, "raman_active": true, "kinetic_energy": "O 95%"}, {"frequency_cm-1": 505, "symmetry": "A", "relative_intensity": 6, "raman_active": true, "kinetic_energy": "O 95%"}, {"frequency_cm-1": 522, "symmetry": "A", "relative_intensity": 31, "raman_active": true, "kinetic_energy": "O 98%", "motion": "stretches Cr–O"}, {"frequency_cm-1": 573, "symmetry": "A", "relative_intensity": 7, "raman_active": true, "kinetic_energy": "O 96%", "motion": "stretches Cr–O"}, {"frequency_cm-1": 595, "symmetry": "A", "relative_intensity": 75, "raman_active": true, "kinetic_energy": "O 92%", "motion": "stretches Cr–O"}, {"frequency_cm-1": 606, "symmetry": "A", "relative_intensity": 100, "raman_active": true, "kinetic_energy": "O 93%", "motion": "stretches Cr–O"}, {"frequency_cm-1": 630, "symmetry": "A", "relative_intensity": 1, "raman_active": true, "kinetic_energy": "O 99%", "motion": "stretches Cr–O"}, {"frequency_cm-1": 735, "symmetry": "A", "relative_intensity": 9, "raman_active": true, "kinetic_energy": "O 100%", "motion": "stretches Cr–O"}]}, "structure": {"cell": {"a": 5.42, "b": 5.421, "c": 6.686, "alpha": 66.14, "beta": 89.57, "gamma": 88.84}, "sites": [["Sr", "1a", 0, 0, 0], ["Sr", "1a", 0.0037, 0.7144, 0.5752], ["Sr", "1a", 0.5031, 0.5035, 0.9953], ["Y", "1a", 0.476, 0.1929, 0.5604], ["Cr", "1a", 0.5024, 0.858, 0.285], ["Cr", "1a", 0.9996, 0.3604, 0.2843], ["O", "1a", 0.0506, 0.1868, 0.6073], ["O", "1a", 0.2512, 0.1206, 0.2735], ["O", "1a", 0.2572, 0.5997, 0.2906], ["O", "1a", 0.4859, 0.7374, 0.6054], ["O", "1a", 0.5169, 0.0322, 0.93], ["O", "1a", 0.7458, 0.5758, 0.3173], ["O", "1a", 0.7468, 0.1077, 0.3], ["O", "1a", 0.9875, 0.5191, 0.976]], "relaxed_in": "r²SCAN+U (U = 1 eV on Cr)", "starting_structure": "a guess, made by putting other elements into a known structure and scaling its cell"}, "ground_state": {"method": "r²SCAN+U", "program": "dft", "energy_above_hull_meV_per_atom": 15, "magnetic_order": "antiferromagnetic", "kind_of_order_is_decided_in_this_method": false}, "notes_on_the_results": {"notes": ["The second strongest line, at 339 cm⁻¹, is 83% as strong as the strongest, so a small error could make them change places.", "The Born charges, as means over directions and each element's atoms, are 2.50 for Sr, 3.76 for Y, 4.51 for Cr and −2.54 for O. A line's dipole needn't follow from the mean Born charges, since their principal values run from 2.16 to 8.28 for Cr and from −6.05 to −1.35 for O.", "The remaining notes are on the crystal's structure and ground state.", "The crystal's relaxation began in space group Amm2 with 14 atoms in the primitive cell, and didn't keep that symmetry.", "The magnetic order is undecided, since the lowest states are too close to rank with confidence.", "The gap depends on the order: in r²SCAN+U and on the same k-points, another state, with a net moment of 1.0 μB per formula unit, has a gap that is 0.07 eV wider."]}, "run_times": {"this_property": ["r²SCAN+U finite-difference Γ-point phonons with their ground state (28 atoms, 120 k-points, spin-polarised): 1.9 h on 16 vCPUs (AMD EPYC).", "r²SCAN+U single point with Berry-phase polarisation, 85 runs (28 atoms, 150 k-points, spin-polarised): 75 s to 4.8 min each on 16 vCPUs, summing to 3.5 h.", "HSE06 single point (28 atoms, 24 k-points, spin-polarised): 37 min on 16 vCPUs (AMD EPYC).", "HSE06 DFPT permittivity and Born charges with their ground state (28 atoms, 24 k-points, further k-points of its own for the field's response, spin-polarised): 32 min on 32 vCPUs (Intel Xeon).", "Together these used 114 vCPU-hours."]}}